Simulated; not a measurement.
{"formula": "K2TcCl6", "space_group": "Fm-3m", "property": "electronic permittivity and Born charges", "method": {"name": "HSE06 perturbation theory, with the ions held, on the structure from r²SCAN+rVV10, in its magnetic order and averaged over that order's domains", "program": "dft", "known_error": "In our tests of HSE06 on 15 magnetic insulators, beside four in which it gave no value or didn't finish, the electronic permittivity was typically 6% from the measured one, and no crystal's mean error was much over 10%, except in two compounds of Eu, whose values were 20 and 51% too high, but no tested crystal had a moment on a 4d or 5d metal."}, "notes": ["The indices and the reflectance, at normal incidence, hold well below the gap and above the vibrations, and the polarisability is by Clausius and Mossotti's relation.", "Tensors have x along a and y in the plane of a and b, and a Born tensor is that of the atom at its site's listed position, with a row for each direction of the field.", "The remaining notes are on the crystal's structure and ground state.", "Without a U, the gap in r²SCAN+rVV10 of a compound with moments on an open d shell can be several times too narrow.", "r²SCAN+rVV10 can choose the wrong magnetic order, or give one to a crystal that really has none."], "caution": "Some of these results are doubtful; see the notes after them.", "values": {"electronic_permittivity": 3.19, "refractive_index": 1.79, "principal_refractive_indices": [1.786, 1.786, 1.786], "birefringence": 0.0, "reflectance_below_the_gap": 0.08, "electronic_polarisability_Å3_per_formula_unit": 23.1, "electronic_permittivity_tensor": [[3.19, 0, 0], [0, 3.19, 0], [0, 0, 3.19]], "born_charges_e": [{"site": "K", "mean": 1.25}, {"site": "Tc", "mean": 3.46}, {"site": "Cl", "mean": -0.99, "tensor": [[-1.84, 0, 0], [0, -0.57, 0], [0, 0, -0.57]]}]}, "structure": {"cell": {"a": 9.712}, "sites": [["K", "8c", 0.25, 0.25, 0.25], ["Tc", "4a", 0, 0, 0], ["Cl", "24e", 0.2426, 0, 0]], "relaxed_in": "r²SCAN+rVV10", "starting_structure": "a calculated one from the Materials Project"}, "ground_state": {"method": "r²SCAN+rVV10", "program": "dft", "energy_above_hull_meV_per_atom": 0, "magnetic_order": "antiferromagnetic"}, "notes_on_the_results": {"notes": ["The structure's stability wasn't tested in HSE06. In r²SCAN+rVV10 a vibration at Γ is imaginary, at 23i cm⁻¹."]}, "run_times": {"this_property": ["HSE06 single point (18 atoms, 18 k-points, spin-polarised): 23 s on 16 vCPUs (AMD EPYC).", "HSE06 DFPT permittivity and Born charges with their ground state (18 atoms, 18 k-points, further k-points of its own for the field's response, spin-polarised): 3.3 min on 32 vCPUs (AMD EPYC).", "Together these used 1.9 vCPU-hours."]}}